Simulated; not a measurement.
{"formula": "LaCrO4", "space_group": "I4_1/amd", "property": "shifts of the vibrations at Γ with pressure", "method": {"name": "harmonic modes at Γ, from force constants by displacements in r²SCAN+U, in cells with 2% less and more volume, with the shape and atoms relaxed, in the same magnetic order", "program": "The DFT code, with our own scripts for the modes and their slopes", "known_error": "We haven't tested a magnet's slopes against measurement, but in 14 insulators without moments, half of 62 measured slopes, all under 10 cm⁻¹ per GPa, were met within 0.4."}, "notes": ["A Grüneisen parameter is −d ln ν/d ln V, and a slope is that times the frequency over the bulk modulus, both at zero pressure and 0 K.", "In our tests, two codes' Grüneisen parameters differed by up to 0.15 for lines above 170 cm⁻¹, and mostly by up to 0.4 for those from 90 to 150, and none under 90 was compared. For a line near 90 cm⁻¹ that pressure softens fast, they were −5.9 and −4.4.", "Polar modes are taken at their transverse frequencies.", "The remaining notes are on the crystal's structure and ground state.", "r²SCAN+U can choose the wrong magnetic order, or give one to a crystal that really has none."], "values": {"highest_mode_slope_cm-1_per_GPa": 6.2, "highest_mode_gruneisen_parameter": 0.77, "least_gruneisen_parameter_of_modes_from_50_cm-1": -9.5, "modes": [{"frequency_cm-1": 82, "symmetry": "B1u", "allowed_in": "neither Raman nor infrared", "gruneisen_parameter": -9.5, "slope_cm-1_per_GPa": -7.2, "kinetic_energy_and_motion": "O 100%; turns CrO₄ groups"}, {"frequency_cm-1": 105, "symmetry": "Eg", "allowed_in": "Raman", "gruneisen_parameter": 0.3, "slope_cm-1_per_GPa": 0.3, "kinetic_energy_and_motion": "La 60%, Cr 24%, O 16%"}, {"frequency_cm-1": 120, "symmetry": "B2g", "allowed_in": "Raman", "gruneisen_parameter": 0.2, "slope_cm-1_per_GPa": 0.2, "kinetic_energy_and_motion": "O 100%; bends CrO₄ groups"}, {"frequency_cm-1": 121, "symmetry": "B1g", "allowed_in": "Raman", "gruneisen_parameter": 0.8, "slope_cm-1_per_GPa": 0.8, "kinetic_energy_and_motion": "La 81%"}, {"frequency_cm-1": 144, "symmetry": "Eg", "allowed_in": "Raman", "gruneisen_parameter": 0.8, "slope_cm-1_per_GPa": 1.1, "kinetic_energy_and_motion": "O 57%, La 32%"}, {"frequency_cm-1": 151, "symmetry": "A2g", "allowed_in": "neither Raman nor infrared", "gruneisen_parameter": -1.8, "slope_cm-1_per_GPa": -2.5, "kinetic_energy_and_motion": "O 100%; turns CrO₄ groups"}, {"frequency_cm-1": 152, "symmetry": "Eu", "allowed_in": "infrared", "gruneisen_parameter": 1.9, "slope_cm-1_per_GPa": 2.7, "kinetic_energy_and_motion": "La 40%, O 38%, Cr 22%"}, {"frequency_cm-1": 212, "symmetry": "A1u", "allowed_in": "neither Raman nor infrared", "gruneisen_parameter": 1.17, "slope_cm-1_per_GPa": 2.3, "kinetic_energy_and_motion": "O 100%; bends CrO₄ groups"}, {"frequency_cm-1": 222, "symmetry": "Eg", "allowed_in": "Raman", "gruneisen_parameter": 2.38, "slope_cm-1_per_GPa": 4.9, "kinetic_energy_and_motion": "O 69%, Cr 24%; turns CrO₄ groups"}, {"frequency_cm-1": 228, "symmetry": "A2u", "allowed_in": "infrared", "gruneisen_parameter": 1.39, "slope_cm-1_per_GPa": 2.9, "kinetic_energy_and_motion": "La 44%, O 42%; stretches La–O"}, {"frequency_cm-1": 234, "symmetry": "B1g", "allowed_in": "Raman", "gruneisen_parameter": 1.27, "slope_cm-1_per_GPa": 2.7, "kinetic_energy_and_motion": "O 49%, Cr 32%, La 19%; shifts CrO₄ groups"}, {"frequency_cm-1": 258, "symmetry": "Eu", "allowed_in": "infrared", "gruneisen_parameter": 1.65, "slope_cm-1_per_GPa": 3.9, "kinetic_energy_and_motion": "O 89%; turns CrO₄ groups"}, {"frequency_cm-1": 283, "symmetry": "Eu", "allowed_in": "infrared", "gruneisen_parameter": -0.68, "slope_cm-1_per_GPa": -1.8, "kinetic_energy_and_motion": "O 77%, Cr 23%; bends CrO₄ groups"}, {"frequency_cm-1": 357, "symmetry": "Eg", "allowed_in": "Raman", "gruneisen_parameter": 0.06, "slope_cm-1_per_GPa": 0.2, "kinetic_energy_and_motion": "O 85%; bends CrO₄ groups"}, {"frequency_cm-1": 391, "symmetry": "A1g", "allowed_in": "Raman", "gruneisen_parameter": 0.32, "slope_cm-1_per_GPa": 1.1, "kinetic_energy_and_motion": "O 100%; bends CrO₄ groups"}, {"frequency_cm-1": 459, "symmetry": "A2u", "allowed_in": "infrared", "gruneisen_parameter": 0.56, "slope_cm-1_per_GPa": 2.4, "kinetic_energy_and_motion": "O 73%, Cr 26%; bends CrO₄ groups"}, {"frequency_cm-1": 460, "symmetry": "B2u", "allowed_in": "neither Raman nor infrared", "gruneisen_parameter": 0.45, "slope_cm-1_per_GPa": 1.9, "kinetic_energy_and_motion": "O 100%; bends CrO₄ groups"}, {"frequency_cm-1": 479, "symmetry": "B1g", "allowed_in": "Raman", "gruneisen_parameter": 0.54, "slope_cm-1_per_GPa": 2.4, "kinetic_energy_and_motion": "O 80%, Cr 20%; bends CrO₄ groups"}, {"frequency_cm-1": 717, "symmetry": "Eu", "allowed_in": "infrared", "gruneisen_parameter": 0.86, "slope_cm-1_per_GPa": 5.7, "kinetic_energy_and_motion": "O 71%, Cr 29%; stretches Cr–O antisymmetrically"}, {"frequency_cm-1": 753, "symmetry": "Eg", "allowed_in": "Raman", "gruneisen_parameter": 0.74, "slope_cm-1_per_GPa": 5.1, "kinetic_energy_and_motion": "O 72%, Cr 27%; stretches Cr–O antisymmetrically"}, {"frequency_cm-1": 837, "symmetry": "A2u", "allowed_in": "infrared", "gruneisen_parameter": 0.73, "slope_cm-1_per_GPa": 5.6, "kinetic_energy_and_motion": "O 60%, Cr 40%; stretches Cr–O antisymmetrically"}, {"frequency_cm-1": 841, "symmetry": "B1g", "allowed_in": "Raman", "gruneisen_parameter": 0.72, "slope_cm-1_per_GPa": 5.6, "kinetic_energy_and_motion": "O 63%, Cr 37%; stretches Cr–O antisymmetrically"}, {"frequency_cm-1": 858, "symmetry": "B2u", "allowed_in": "neither Raman nor infrared", "gruneisen_parameter": 0.79, "slope_cm-1_per_GPa": 6.3, "kinetic_energy_and_motion": "O 100%; stretches Cr–O symmetrically"}, {"frequency_cm-1": 868, "symmetry": "A1g", "allowed_in": "Raman", "gruneisen_parameter": 0.77, "slope_cm-1_per_GPa": 6.2, "kinetic_energy_and_motion": "O 100%; stretches Cr–O symmetrically"}], "bulk_modulus_GPa": 109, "percent_change_of_axes_for_1_percent_of_volume": {"a": 0.44, "c": 0.12}}, "structure": {"origin_choice": 2, "cell": {"a": 7.437, "c": 6.504}, "sites": [["La", "4a", 0, 0.75, 0.125], ["Cr", "4b", 0, 0.25, 0.375], ["O", "16h", 0, 0.0756, 0.2065]], "relaxed_in": "r²SCAN+U (U = 1 eV on Cr)", "starting_structure": "a guess, made by putting other elements into another crystal's structure, and relaxing or resizing it with learned potentials"}, "ground_state": {"method": "r²SCAN+U", "program": "dft", "energy_above_hull_meV_per_atom": 2, "magnetic_order": "antiferromagnetic"}, "notes_on_the_results": {"notes": ["A separate calculation of its harmonic spectrum, by frozen waves, found no imaginary mode at its own wavevectors.", "The remaining notes are on the crystal's structure and ground state.", "In our tests on oxides of tetravalent or pentavalent Cr, so narrow a gap in r²SCAN with a U was typically a quarter of HSE06's. So it may be several times too narrow, though the only one that we could set against measurement was too wide."]}, "run_times": {"this_property": ["r²SCAN+U relaxation in a fixed cell, 5 runs (12 atoms, 6×6×6 k-mesh, spin-polarised): from 13 s (1 step) to 22 s (4 steps) on 16 vCPUs (AMD EPYC), summing to 88 s.", "r²SCAN+U finite-difference Γ-point phonons with their ground state, 3 runs (12 atoms, 6×6×6 k-mesh, spin-polarised): 5.2 to 8.3 min each on 16 vCPUs (Intel Xeon), summing to 21 min.", "Together these used 6.1 vCPU-hours."]}}